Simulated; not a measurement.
{"formula": "K3SmAs2S8", "space_group": "C2/c", "property": "relaxed structure and ground state", "method": {"name": "PBE+D3", "program": "our DFT code", "in_general": "The crystal is relaxed with density functional theory in our DFT code, a plane-wave PAW code, using PBE+D3, with spin. That is PBE, a GGA functional, with the D3(BJ) correction for dispersion forces. DFT starts from a learned potential's guess (PET-MAD or PET-OMat) where that lies near the starting structure, and from the starting structure too where the guess goes far. A few collinear magnetic orders are tried wherever a moment survives, and the relaxation keeps the starting symmetry unless such an order lowers it. All this is at 0 K, for perfectly ordered crystals, without zero-point energy, spin–orbit coupling or a Hubbard U.", "caveats": ["Sm's empty 4f level may really lie below the conduction band, and narrow the gap.", "Holding 4f in the core can leave false steps in formation energy against La and Lu, which keep it in the valence. We haven't measured them in PBE+D3. A frozen 4f shell overstates the lanthanides' contraction. In our r²SCAN tests against measured cells, insulators' volumes were typically 2% too large with Pr or Nd and 1 to 2% too small with Dy to Tm, against 0.5% too large with Y, La or Lu.", "Our PAW files hold the 4f electrons of Sm in the core, as those of a trivalent ion, so its 4f moments and levels are left out unless a method treats that shell by name."]}, "notes": ["Sm is calculated as trivalent, with its 4f electrons held in the core, so their moment and levels are left out. Its PAW file is pslibrary's, regenerated by Quantum ESPRESSO 7.5's atomic code with an added f projector that was set by agreement with VASP."], "structure": {"cell": {"a": 10.315, "b": 18.528, "c": 8.78, "beta": 116.65}, "sites": [["K", "4a", 0, 0, 0], ["K", "4e", 0, 0.2364, 0.25], ["K", "4e", 0, 0.4952, 0.25], ["Sm", "4e", 0, 0.7432, 0.25], ["As", "8f", 0.2182, 0.3787, 0.1042], ["S", "8f", 0.0158, 0.3576, 0.519], ["S", "8f", 0.1836, 0.1761, 0.6483], ["S", "8f", 0.2005, 0.1717, 0.063], ["S", "8f", 0.2458, 0.0069, 0.8719]], "relaxed_in": "PBE+D3", "starting_structure": "a measured one from the Crystallography Open Database", "before_relaxation": {"space_group": "C2/c", "cell": {"a": 10.374, "b": 18.823, "c": 8.848, "beta": 117.01}, "sites": [["K", "4a", 0, 0, 0], ["K", "4e", 0, 0.2362, 0.25], ["K", "4e", 0, 0.495, 0.25], ["Sm", "4e", 0, 0.743, 0.25], ["As", "8f", 0.218, 0.3769, 0.104], ["S", "8f", 0.0129, 0.3562, 0.5177], ["S", "8f", 0.1835, 0.1768, 0.6524], ["S", "8f", 0.2008, 0.1718, 0.0593], ["S", "8f", 0.2461, 0.0115, 0.8716]]}}, "values": {"volume_Å3_per_atom": 26.78, "density_g_per_cm3": 2.99, "formation_energy_eV_per_atom": -0.958, "band_gap_eV": 1.57, "least_direct_gap_eV": 1.71, "magnetic_order_without_4f_moments": "none"}, "measured": ["Measured at 220 K: a = 10.374 Å, b = 18.823 Å, c = 8.848 Å and β = 117.01° (Wu et al., Inorganic Chemistry, 2006; COD 4332844). The relaxed volume is 2.6% smaller. In the measured cell, the relaxed fractional coordinates put every atom within 0.09 Å of its measured place."], "notes_on_the_results": {"notes": ["Relaxed K₃SmAs₂S₈: space group C2/c, 28 atoms in the primitive cell, 26.78 Å³ per atom, 2.99 g/cm³", "Neighbours: K1 has 8 S (2 at 3.11, 2 at 3.20 and 4 at 3.70 Å). K2 and K3 have 8 S at 3.18 to 3.45 Å. Sm has 8 S at 2.82 to 3.07 Å. As has 4 S (1 at 2.15, 2 at 2.19 and 1 at 2.20 Å) [AsS₄ tetrahedron, angles 105 to 113°]. S1 and S2 have 1 As at 2.19 Å, 1 Sm at 2.82 to 2.85 Å and 3 K at 3.21 to 3.70 Å. S3 has 1 As at 2.20 Å, 2 Sm at 3.04 and 3.07 Å and 2 K at 3.38 and 3.70 Å. S4 has 1 As at 2.15 Å and 4 K at 3.11 to 3.25 Å. The shortest K–As distance is 3.73 Å.", "DFT ends in this structure both from the starting structure and from a learned potential's guess.", "Formation energy: −0.958 eV per atom, from bcc K (space group Im-3m), rhombohedral Sm (space group R-3m), grey As (space group R-3m) and orthorhombic S₈ (space group Fddd).", "Holding 4f in the core can leave false steps in formation energy against La and Lu, which keep it in the valence. We haven't measured them in PBE+D3. A frozen 4f shell overstates the lanthanides' contraction. In our r²SCAN tests against measured cells, insulators' volumes were typically 2% too large with Pr or Nd and 1 to 2% too small with Dy to Tm, against 0.5% too large with Y, La or Lu. Sm's empty 4f level may really lie below the conduction band, and narrow the gap.", "Magnetism: no moments survive from a start with parallel spins. Sm's 4f moment is left out, since its 4f electrons are held in the core.", "Band gap (PBE+D3): 1.57 eV, indirect, from the zone-boundary point k = (0, 1, 0) to Γ. The least direct gap is 1.71 eV, at the zone-boundary point k = (0, 1, 0). Here k is in the reciprocal axes of the conventional cell."]}, "run_times": {"this_calculation": ["The learned potential PET-OMat, first guess at the structure, which DFT may not use (28 atoms): 13 s on 4 vCPUs (AMD EPYC).", "Our DFT code, PBE+D3 single point, 2 runs (28 atoms, 16 k-points, spin-polarised): 78 to 81 s each on 4 vCPUs (AMD EPYC).", "Our DFT code, PBE+D3 single point (28 atoms, 48 k-points): 8 s on 16 vCPUs (AMD EPYC).", "Our DFT code, PBE+D3 relaxation, 2 runs (28 atoms): 47 s (12 k-points, 5 steps) and 91 s (16 k-points, 8 steps) on 16 vCPUs.", "Our DFT code, PBE+D3 single point with band energies (28 atoms, 16 k-points, bands at 44 k-points): 12 s on 16 vCPUs (AMD EPYC).", "Our DFT code, PBE+D3 single point with band energies (28 atoms, 16 k-points, bands at 10 k-points): 23 s on 4 vCPUs (AMD EPYC).", "s-dftd3, D3 dispersion energies at several volumes (28 atoms): 2 s on 4 vCPUs (AMD EPYC).", "Together these used 55 vCPU-minutes."]}}